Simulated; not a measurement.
{"formula": "Zn(AsF6)F", "space_group": "Imma", "property": "electronic permittivity and Born charges", "method": {"name": "HSE06 perturbation theory, with the ions held, on the structure from r²SCAN", "program": "dft", "known_error": "In our tests of HSE06 on 19 crystals without moments, the electronic permittivity was typically 2% from the measured one, and at worst 35% too low."}, "notes": ["The indices and the reflectance, at normal incidence, hold well below the gap and above the vibrations, and the polarisability is by Clausius and Mossotti's relation. A single permittivity is a mean over directions, and the single index and the reflectance follow from the mean electronic permittivity. The principal indices are listed lowest first, and the birefringence is their spread.", "Tensors have x along a and y in the plane of a and b, and a Born tensor is that of the atom at its site's listed position, with a row for each direction of the field. An element's sites are numbered in the structure's order.", "The structure's stability wasn't tested in HSE06.", "The remaining notes are on the crystal's structure and ground state.", "The gap of a halide in r²SCAN is typically 25 to 35% too narrow, by our tests."], "structure": {"cell": {"a": 7.064, "b": 10.792, "c": 6.656}, "sites": [["Zn", "4c", 0.25, 0.25, 0.25], ["As", "4a", 0, 0, 0], ["F", "4e", 0, 0.25, 0.3457], ["F", "8h", 0, 0.0249, 0.7475], ["F", "16j", 0.1768, 0.1141, 0.0288]], "relaxed_in": "r²SCAN", "starting_structure": "a guess, made by putting other elements into another crystal's structure, and relaxing or resizing it with learned potentials"}, "values": {"electronic_permittivity": 1.93, "refractive_index": 1.39, "principal_refractive_indices": [1.371, 1.398, 1.401], "birefringence": 0.03, "reflectance_below_the_gap": 0.027, "electronic_polarisability_Å3_per_formula_unit": 7.18, "electronic_permittivity_tensor": [[1.96, 0, 0], [0, 1.95, 0], [0, 0, 1.88]], "born_charges_e": [{"site": "Zn", "mean": 2.3, "tensor": [[2.5, 0, 0.29], [0, 2.43, 0], [0.21, 0, 1.99]]}, {"site": "As", "mean": 3.95, "tensor": [[4.01, 0, 0], [0, 4.26, 0.29], [0, 0.68, 3.57]]}, {"site": "F1", "mean": -0.99, "tensor": [[-1.56, 0, 0], [0, -0.74, 0], [0, 0, -0.68]]}, {"site": "F2", "mean": -0.73, "tensor": [[-0.6, 0, 0], [0, -0.62, 0.01], [0, -0.01, -0.99]]}, {"site": "F3", "mean": -0.95, "tensor": [[-0.94, -0.44, -0.17], [-0.44, -1.18, -0.31], [-0.19, -0.35, -0.72]]}]}, "ground_state": {"method": "r²SCAN", "program": "dft", "energy_above_hull_meV_per_atom": 1, "magnetic_order": "none"}, "run_times": {"this_property": ["HSE06 single point (18 atoms, 16 k-points): 13 s on 16 vCPUs (AMD EPYC).", "HSE06 DFPT permittivity and Born charges with their ground state (18 atoms, 16 k-points, further k-points of its own for the field's response): 49 s on 16 vCPUs (AMD EPYC).", "Together these used 17 vCPU-minutes."]}}